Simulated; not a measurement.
{"formula": "SrW4O12", "space_group": "Im-3m", "property": "orbital make-up of the electronic states", "method": {"name": "r²SCAN+U (U = 3 eV on W), with Löwdin's projections of the states", "program": "our DFT code", "known_error": "In our tests on eleven compounds of Cr to Ni, VASP's U, which acts on other orbitals than our DFT code's, gave the d states 1 to 9 points more of the valence edge, in one made the lowest empty state another band's, and moved the d states' centre up by up to 0.4 eV and the anion's p down by up to 0.6 in the five where those were compared, while another choice of orbitals often changes a share by 10 to 60% of itself."}, "notes": ["Our DFT code projects the states on free atoms' orbitals, made orthogonal by Löwdin's method, and our own script averages over energy, so counts and shares are approximate.", "A shell's centre is the mean energy of the middle 80% of its filled states, over all its element's atoms, and its marks are the means around their 10% and 90% points. Its count includes its share of the bonds, so a formally empty shell has one too.", "What a shell has below the lowest energy that is counted, as in the 2s bands of N, O and F, is left out, so its count can be short.", "Energies are from the Fermi level, and states are counted down to −12 eV. A shell may have gaps between its marks, so its centre is a mean and needn't be a level. Weight in a distant band can pull a mark far out, and the centre too.", "The U lowers the filled states of the shell that it acts on and raises the empty ones, so these figures depend on its size.", "Densities of states are of both spins, and are converged to about 5%, except beside narrow peaks and in dips. Those at the Fermi level are averaged over about 0.1 eV, so beside a steep edge they take in its tail.", "The rest of the states lies in shells that aren't named, such as most elements' outer s, or in no orbital, as between the atoms. Most metals' empty p shells aren't projected on, so their neighbours' counts and shares take in part of that weight.", "The empty d shell of Sr is projected on for the shares, and not for the counts.", "The d shell of Sr is wide enough to take in part of the neighbours' states, so its weight at the Fermi level can be too high.", "These states are calculated without spin–orbit coupling, which would split W 5d.", "The remaining notes are on the crystal's structure and ground state.", "r²SCAN+U can choose the wrong magnetic order, or give one to a crystal that really has none."], "caution": "The crystal's structure or ground state is in some doubt; see the notes after the results.", "values": {"filled_shells": {"W 5d": {"electrons_per_atom": 3.2, "centre_eV": -6.2, "lower_mark_eV": -8.8, "upper_mark_eV": -1.3}, "O 2p": {"electrons_per_atom": 4.9, "centre_eV": -5.15, "lower_mark_eV": -8.0, "upper_mark_eV": -3.1}}, "states_at_the_fermi_level_per_eV_per_atom": 0.17, "mean_states_per_eV_per_atom_in_ranges_from_the_fermi_level": {"−1.5 to 0 eV": 0.078, "−0.3 to 0 eV": 0.16, "0 to 0.3 eV": 0.18, "0 to 1.5 eV": 0.25}, "shares_at_the_fermi_level_percent": {"W 5d": 80, "O 2p": 18, "the rest": 2}, "states_at_the_fermi_level_per_eV_per_atom_of_its_element": {"Sr 4d": 0.012, "W 5d": 0.56, "O 2p": 0.041}}, "structure": {"cell": {"a": 7.691}, "sites": [["Sr", "2a", 0, 0, 0], ["W", "8c", 0.25, 0.25, 0.25], ["O", "24h", 0, 0.2463, 0.2463]], "relaxed_in": "r²SCAN+U (U = 3 eV on W)", "starting_structure": "a calculated one from the Alexandria database"}, "ground_state": {"method": "r²SCAN+U", "program": "our DFT code", "energy_above_hull_meV_per_atom": 32, "magnetic_order": "ferromagnetic", "kind_of_order_is_decided_in_this_method": false}, "notes_on_the_results": {"notes": ["Within 1.5 eV of the Fermi level the density of states, per eV and atom and averaged over about 0.1 eV, is highest (0.38) at the upper end of that range. Unaveraged, it is under 0.002, as in a gap or a very light band, from about −2.31 to −1.21 eV.", "The remaining notes are on the crystal's structure and ground state.", "The ground state's Fermi level lies about 1.3 eV above a gap of about 1.0 eV, with 2 electrons between them for every 17 atoms.", "The crystal comes out as a metal with its U, which suits insulators: a U favours moments, and an order of charges or orbitals that would open a gap can be missed.", "The moments vanish in a run with spin–orbit coupling, so the magnetic order that is given may exist only without it."]}, "run_times": {"this_property": ["Our DFT code, r²SCAN+U single point with density of states, 4 runs (17 atoms, 12×12×12 k-mesh for the density of states, spin-polarised): from 27 s (7×7×7 k-mesh) to 40 s (10×10×10 k-mesh) on 16 vCPUs (AMD EPYC), summing to 2.2 min.", "Of these, the runs added for the analysis of the shells (methods run: r²SCAN+U) used 18 vCPU-minutes.", "Of these, the runs added for the analysis of the Fermi level (methods run: r²SCAN+U) used 18 vCPU-minutes.", "A calculation may also rest on runs that weren't added for it."]}}